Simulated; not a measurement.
{"formula": "SmPO4", "space_group": "P2_1/c", "property": "relaxed structure and ground state", "method": {"name": "PBE+D3", "program": "our DFT code", "in_general": "The crystal is relaxed with density functional theory in our DFT code, a plane-wave PAW code, using PBE+D3, with spin. That is PBE, a GGA functional, with the D3(BJ) correction for dispersion forces. DFT starts from a learned potential's guess (PET-MAD or PET-OMat) where that lies near the starting structure, and from the starting structure too where the guess goes far. A few collinear magnetic orders are tried wherever a moment survives, and the relaxation keeps the starting symmetry unless such an order lowers it. All this is at 0 K, for perfectly ordered crystals, without zero-point energy, spin–orbit coupling or a Hubbard U.", "caveats": ["Holding 4f in the core can leave false steps in formation energy against La and Lu, which keep it in the valence. We haven't measured them in PBE+D3. A frozen 4f shell overstates the lanthanides' contraction. In our r²SCAN tests against measured cells, insulators' volumes were typically 2% too large with Pr or Nd and 1 to 2% too small with Dy to Tm, against 0.5% too large with Y, La or Lu.", "Our PAW files hold the 4f electrons of Sm in the core, as those of a trivalent ion, so its 4f moments and levels are left out unless a method treats that shell by name."]}, "notes": ["Sm is calculated as trivalent, with its 4f electrons held in the core, so their moment and levels are left out. Its PAW file is pslibrary's, regenerated by Quantum ESPRESSO 7.5's atomic code with an added f projector that was set by agreement with VASP.", "Holding 4f in the core can leave false steps in formation energy against La and Lu, which keep it in the valence. We haven't measured them in PBE+D3. A frozen 4f shell overstates the lanthanides' contraction. In our r²SCAN tests against measured cells, insulators' volumes were typically 2% too large with Pr or Nd and 1 to 2% too small with Dy to Tm, against 0.5% too large with Y, La or Lu."], "values": {"volume_Å3_per_atom": 11.95, "density_g_per_cm3": 5.68, "formation_energy_eV_per_atom": -3.048, "band_gap_eV": 5.84, "least_direct_gap_eV": 5.88, "magnetic_order_without_4f_moments": "none"}, "structure": {"cell": {"a": 6.366, "b": 6.914, "c": 8.064, "beta": 126.07}, "sites": [["Sm", "4e", 0.185, 0.1556, 0.282], ["P", "4e", 0.3108, 0.6611, 0.198], ["O", "4e", 0.1181, 0.6648, 0.6167], ["O", "4e", 0.1866, 0.5028, 0.2507], ["O", "4e", 0.3412, 0.6018, 0.0277], ["O", "4e", 0.4076, 0.2099, 0.1208]], "relaxed_in": "PBE+D3", "starting_structure": "a measured one from the Crystallography Open Database", "before_relaxation": {"space_group": "P2_1/c", "cell": {"a": 6.365, "b": 6.888, "c": 8.049, "beta": 126.3}, "sites": [["Sm", "4e", 0.1834, 0.1564, 0.2815], ["P", "4e", 0.3096, 0.6618, 0.1966], ["O", "4e", 0.1186, 0.6659, 0.6178], ["O", "4e", 0.1906, 0.502, 0.2501], ["O", "4e", 0.3354, 0.6025, 0.0252], ["O", "4e", 0.4104, 0.2125, 0.1217]]}}, "measured": ["Measured at an unlisted temperature: a = 6.365 Å, b = 6.888 Å, c = 8.049 Å and β = 126.30° (Ni et al., American Mineralogist 80, 21, 1995; COD 9001651). The relaxed volume is 0.9% larger. In the measured cell, the relaxed fractional coordinates put every atom within 0.03 Å of its measured place."], "notes_on_the_results": {"notes": ["Relaxed SmPO₄: space group P2_1/c, 24 atoms in the primitive cell, 11.95 Å³ per atom, 5.68 g/cm³", "Neighbours: Sm has 9 O at 2.40 to 2.79 Å [1 more O at 3.23 Å]. P has 4 O (1 at 1.54, 2 at 1.55 and 1 at 1.56 Å). O1 has 1 P at 1.56 Å and 3 Sm (1 at 2.49, 1 at 2.60 and 1 at 2.79 Å). O2 has 1 P at 1.55 Å and 2 Sm at 2.41 and 2.46 Å. O3 has 1 P at 1.55 Å and 2 Sm at 2.40 and 2.48 Å. O4 has 1 P at 1.54 Å and 2 Sm at 2.40 and 2.45 Å. The shortest Sm–P distance is 3.12 Å.", "Formation energy: −3.048 eV per atom, from rhombohedral Sm (space group R-3m), black P (space group Cmce; measured enthalpies start from red P or else from white P, which lies higher) and O₂ molecules.", "Magnetism: no moments survive from a start with parallel spins. Sm's 4f moment is left out, since its 4f electrons are held in the core.", "Band gap (PBE+D3): 5.84 eV, indirect, from the zone-boundary point k = (0.5, 0, 0) to Γ. The least direct gap is 5.88 eV, at Γ. Here k is in the reciprocal axes of the conventional cell."]}, "run_times": {"this_calculation": ["The learned potential PET-OMat, first guess at the structure, which DFT may not use (24 atoms): 10 s on 4 vCPUs (AMD EPYC).", "Our DFT code, PBE+D3 single point (24 atoms, 36 k-points, spin-polarised): 19 s on 4 vCPUs (AMD EPYC).", "Our DFT code, PBE+D3 single point (24 atoms, 144 k-points): 12 s on 16 vCPUs (Intel Xeon).", "Our DFT code, PBE+D3 relaxation (24 atoms, 36 k-points, 6 steps): 30 s on 16 vCPUs (Intel Xeon).", "Our DFT code, PBE+D3 single point with band energies (24 atoms, 36 k-points, bands at 98 k-points): 12 s on 16 vCPUs (Intel Xeon).", "Our DFT code, PBE+D3 single point with band energies (24 atoms, 36 k-points, bands at 11 k-points): 10 s on 4 vCPUs (AMD EPYC).", "s-dftd3, D3 dispersion energies at several volumes (24 atoms): 1 s on 4 vCPUs (AMD EPYC).", "Together these used 17 vCPU-minutes."]}}